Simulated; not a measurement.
{"formula": "GeS", "space_group": "P4_2/mnm", "property": "Bader charges", "method": {"name": "r²SCAN, with Bader's analysis of the density", "program": "our DFT code", "known_error": "In our tests on over 100 crystals, our DFT code's and VASP's mean charges of an element differed by 0.01 e in the median, and by about 0.3 e at most, in perchlorates, where our DFT code's match a calculation with all the electrons."}, "notes": ["A Bader charge is not an oxidation state: in a salt it's usually smaller, and in an alloy it also counts how the atoms share the space.", "Our own script averages the atoms' charges, and gives any maximum of the density on a bond between two like atoms of a non-metal or metalloid to those atoms."], "caution": "The crystal's structure or ground state is in some doubt; see the notes after the results.", "values": {"mean_charges_e": {"Ge": 0.89, "S": -0.89}, "mean_basin_volumes_Å3": {"Ge": 17.5, "S": 24.2}}, "structure": {"cell": {"a": 5.537, "c": 5.445}, "sites": [["Ge", "4f", 0.2204, 0.2204, 0], ["S", "4g", 0.2288, 0.7712, 0]], "relaxed_in": "r²SCAN", "starting_structure": "a calculated one from the Alexandria database"}, "ground_state": {"method": "r²SCAN", "program": "our DFT code", "energy_above_hull_meV_per_atom": 146, "magnetic_order": "none"}, "notes_on_the_results": {"notes": ["The remaining notes are on the crystal's structure and ground state.", "Another structure of this formula, a measured one (COD 2107064) in space group Pnma, whose strongest bonds, judged by their lengths, form layers, lies 101 meV per atom below the crystal.", "In r²SCAN, a gap as narrow as this crystal's is often half the real one, or less."]}, "run_times": {"this_property": ["Our DFT code, r²SCAN single point with Bader charges (8 atoms, 250 k-points): 9 s on 4 vCPUs (AMD EPYC)."]}}